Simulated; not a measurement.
{"formula": "SrYBS4", "space_group": "P2_1/m", "property": "orbital make-up of the electronic states", "method": {"name": "r²SCAN, with Löwdin's projections of the states", "program": "our DFT code", "known_error": "In our tests on 61 crystals, our DFT code and VASP agreed within 0.05 eV on a centre and 1 point on a share nine times in ten, but another choice of orbitals often changes a share by 10 to 60% of itself, and typically moves a centre by 0.1 eV, or by 0.3 for an early metal's d and 0.7 for a metal's p."}, "notes": ["Our DFT code projects the states on free atoms' orbitals, made orthogonal by Löwdin's method, and our own script averages over energy, so counts and shares are approximate.", "A shell's centre is the mean energy of the middle 80% of its filled states, over all its element's atoms, and its marks are the means around their 10% and 90% points. Its count includes its share of the bonds, so a formally empty shell has one too.", "Energies are from the valence-band top, and states are counted down to −17 eV. A shell may have gaps between its marks, so its centre is a mean and needn't be a level. Weight in a distant band can pull a mark far out, and the centre too.", "The shares of the highest filled and the lowest empty state are means over any states that are degenerate with them. Those within 0.3 eV can differ, since a flatter band nearby can outweigh that state.", "The rest of the states lies in shells that aren't named, such as most elements' outer s, or in no orbital, as between the atoms. Most metals' empty p shells aren't projected on, so their neighbours' counts and shares take in part of that weight.", "The empty d shell of Sr is projected on for the shares, and not for the counts.", "The d shells of Sr and Y are wide enough to take in part of the neighbours' states, so their weight in the filled states can be too high.", "The remaining notes are on the crystal's structure and ground state.", "The gap in r²SCAN is typically 20 to 30% too narrow, by our tests."], "values": {"filled_shells": {"Y 4d": {"electrons_per_atom": 1.7, "centre_eV": null, "lower_mark_eV": null, "upper_mark_eV": -1.2}, "B 2p": {"electrons_per_atom": 2.3, "centre_eV": null, "lower_mark_eV": null, "upper_mark_eV": -3.0}, "S 3p": {"electrons_per_atom": 4.8, "centre_eV": -2.54, "lower_mark_eV": -5.2, "upper_mark_eV": -0.9}}, "shares_within_0.3_eV_of_the_valence_band_top_percent": {"S 3p": 95, "B 2p": 1, "Y 4d": 1, "Sr 4d": 1, "the rest": 2}, "shares_within_0.3_eV_of_the_conduction_band_bottom_percent": {"Y 4d": 58, "Sr 4d": 22, "S 3p": 8, "B 2p": 1, "the rest": 11}, "shares_of_the_highest_filled_state_percent": {"S 3p": 96, "B 2p": 2, "Sr 4d": 1, "the rest": 1}, "shares_of_the_lowest_empty_state_percent": {"Y 4d": 57, "Sr 4d": 25, "S 3p": 7, "B 2p": 1, "the rest": 10}}, "structure": {"cell": {"a": 6.156, "b": 6.296, "c": 7.953, "beta": 107.51}, "sites": [["Sr", "2e", 0.2202, 0.25, 0.429], ["Y", "2e", 0.2707, 0.25, 0.947], ["B", "2e", 0.717, 0.25, 0.8107], ["S", "2e", 0.8935, 0.25, 0.0597], ["S", "2e", 0.906, 0.25, 0.651], ["S", "4f", 0.4839, 0.509, 0.2355]], "relaxed_in": "r²SCAN", "starting_structure": "a calculated one from the Alexandria database"}, "ground_state": {"method": "r²SCAN", "program": "our DFT code", "energy_above_hull_meV_per_atom": 35, "magnetic_order": "none"}, "notes_on_the_results": {"notes": ["Part of Y 4d lies far down, among the s bands, which pull its lower mark down to −12.2 eV, and can pull its centre too, which comes out at −3.67 eV, so neither is given as a value.", "Part of B 2p lies far down, among the s bands, which pull its lower mark down to −12.5 eV, and can pull its centre too, which comes out at −7.07 eV, so neither is given as a value."]}, "run_times": {"this_property": ["Our DFT code, r²SCAN single point with density of states, 2 runs (14 atoms, 80 k-points, 720-point k-mesh for the density of states): 21 to 45 s each on 16 vCPUs (AMD EPYC).", "Of these, the runs added for the analysis of the shells (methods run: r²SCAN) used 5.6 vCPU-minutes.", "Of these, the runs added for the analysis of the band edges (methods run: r²SCAN) used 12 vCPU-minutes.", "A calculation may also rest on runs that weren't added for it."]}}